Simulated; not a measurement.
{"formula": "La3InGa", "space_group": "Fmmm", "property": "relaxed structure and formation energy", "method": {"name": "r²SCAN", "program": "dft", "known_error": "On alloys and other crystals with few anions or none in our tests, it missed measured formation enthalpies by 0.05 eV per atom and volumes by 1.5% on average. Its competing phases and elements may have used any of our builds. Put on one zero, their energies agreed within 0.13 meV per atom in nine of ten, but about one magnetic run in fifty ended in another state."}, "notes": ["A learned potential took the relaxation's first steps, and DFT finished it. No distortion of lower symmetry was looked for, except any that an order of spins or orbitals brings, so the crystal may be unstable against one.", "The hull is built from a list of measured and predicted phases of these elements, in the same method. Most of those were relaxed by a learned potential and then loosely by DFT, which in a few left the potential's cell as it was.", "The states at the Fermi level are averaged over about 0.1 eV.", "A label such as La1 counts that element's sites, in the structure's order.", "The formation energy is relative to double hcp La, tetragonal In and α-Ga.", "Our list of phases has no other structure of this formula, so none was compared."], "values": {"formation_energy_eV_per_atom": -0.562, "energy_above_hull_meV_per_atom": 16, "cohesive_energy_eV_per_atom": 3.97, "band_gap_eV": 0.0, "states_at_fermi_level_per_eV_per_atom": 0.73, "unenhanced_sommerfeld_coefficient_mJ_per_K2_per_mol_of_atoms": 1.72, "density_g_per_cm3": 6.58, "volume_Å3_per_atom": 30.37, "magnetic_order": "none", "dimensions_of_bonding": 3, "is_polar": false, "nearest_neighbours_Å": {"In–In": 2.87, "La–Ga": 3.2}, "neighbours": {"La1": "4 Ga at 3.20 Å, 6 La (2 at 3.29, 2 at 4.11 and 2 at 4.20 Å) and 2 In at 3.56 Å", "La2": "2 Ga at 3.22 Å, 6 La (2 at 3.29 to 3.34 and 4 at 3.79 to 4.11 Å) and 4 In (2 at 3.41 and 2 at 3.63 Å)", "In": "1 In at 2.87 Å and 10 La (4 at 3.41, 2 at 3.56 and 4 at 3.63 Å)", "Ga": "8 La (4 at 3.20 and 4 at 3.22 Å)"}, "shortest_distances_of_other_pairs_Å": {"Ga–Ga": 3.67}, "lowest_mixture_of_other_formulas": [{"formula": "La5In3", "space_group": "I4/mcm", "share_of_atoms": 0.533, "formation_energy_eV_per_atom": -0.547, "structure_is_by_analogy": true}, {"formula": "La5Ga3", "space_group": "P4/ncc", "share_of_atoms": 0.267, "formation_energy_eV_per_atom": -0.557, "structure_is_from": "the Materials Project"}, {"formula": "LaGa", "space_group": "Cmcm", "share_of_atoms": 0.2, "formation_energy_eV_per_atom": -0.69, "structure_is_from": "the Materials Project"}], "energy_above_that_mixture_meV_per_atom": 16}, "structure": {"cell": {"a": 7.344, "b": 9.675, "c": 17.093}, "sites": [["La", "8i", 0, 0, 0.1905], ["La", "16m", 0, 0.2015, 0.4023], ["In", "8g", 0.1952, 0, 0], ["Ga", "8f", 0.25, 0.25, 0.25]], "relaxed_in": "r²SCAN", "before_relaxation": {"source": "a calculated one from the Alexandria database", "space_group": "Fmmm", "cell": {"a": 7.361, "b": 9.651, "c": 17.113}, "sites": [["La", "8i", 0, 0, 0.1906], ["La", "16m", 0, 0.1997, 0.4018], ["In", "8g", 0.1957, 0, 0], ["Ga", "8f", 0.25, 0.25, 0.25]]}}, "notes_on_the_results": {"notes": ["The relaxed crystal is itself among the listed phases, one from Alexandria.", "No lower state came from starting with parallel or opposed spins."]}, "run_times": {"relaxation_and_ground_state": ["The learned potential PET-MAD, first guess at the structure, which DFT may not use (10 atoms): 14 s on 4 vCPUs (AMD EPYC).", "r²SCAN single point, 11 runs (10 atoms): from 8 s (144 k-points, light settings) to 34 s (32 k-points, spin-polarised) on 4 vCPUs (AMD EPYC), summing to 3.7 min.", "r²SCAN single point, 2 runs (20 atoms, spin-polarised, light settings): 12 s (64 k-points) and 14 s (72 k-points) on 16 vCPUs (AMD EPYC).", "r²SCAN relaxation, 2 runs (10 atoms): 11 s (144 k-points, 5 steps) and 22 s (300 k-points, 6 steps) on 16 vCPUs (AMD EPYC).", "r²SCAN single point with band energies (10 atoms, 189 k-points, bands at 137 k-points): 11 s on 16 vCPUs (AMD EPYC).", "Together these used 34 vCPU-minutes."]}}